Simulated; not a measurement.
{"film": "amorphous Y₂O₃", "guest": "Ca", "method": "Plane-wave PAW DFT in our DFT code, at Γ, in fixed periodic cells with one added atom of the guest. Many starts were proposed by a learned potential, and r²SCAN found every structure here, with a cutoff of 330 eV, coarse grids and a held total spin. Energies are single points at those structures, with a free spin and the program's search for lower electronic states, in r²SCAN, r²SCAN+rVV10 and PBEsol at 570 eV, and in HSE06 and DD-PBE0 at 510 eV. (The cutoffs are smooth, and the program's warnings quote their upper ends, 10% higher.) Another method may prefer another site, spin or path than r²SCAN's. DD-PBE0 is PBE0 with 1/ε∞ of exact exchange, here 0.26. A full shell with a wide gap was tested for a magnetic state only in r²SCAN. There is no spin–orbit coupling, and no thermal or zero-point term. A cell's highest filled and lowest empty Kohn–Sham levels are given where they lie at the guest, shifted for its images, which can put them outside the gap.", "cells": "The film is modelled by 6 periodic cells, with no surface, which were chosen from 12 for a low energy and a wide gap. First the learned potential PET-MAD-S 1.6 quenched them from the melt at a median rate of about 600 K/ps, with springs to keep hot anions from pairing. r²SCAN, in an earlier build of our DFT code, then aged each by keeping whichever of over 100 local disturbances lowered it, and r²SCAN+rVV10 relaxed it to zero stress. This record uses 1 of them. Cell 1 is left out, as its film partly crystallised during the searches.", "check_against_measurements": "We found no measured energy of solution or charge level to check these against. Ten ions' bonds in silica, two silicate glasses and As₂Se₃ were a mean of 3.7% from those in X-ray absorption, and mostly too long, which missed our mark of 3%. The measured ions have compensating charges nearby, which these lack, and six are in a glass of another composition.", "known_errors": "Cells scatter by a median 0.14 eV, and in 10 trials another seed's first search moved the stablest energy by a mean of 0.15 eV (each about 6% of a typical one), and at worst by 0.65 eV. In cells four times as large, 9 energies at charge +1 moved by a mean of 0.02 eV (about 1%), 16 at +2 by 0.10 eV (2%), and 10 at higher charges by 0.25 eV (5%), and at worst by 0.53 eV. About a tenth of charged sites have a potential that is centred away from the guest, and can be further off. VASP's r²SCAN, at the same structures, differed from 21 energies of solution by a mean of 0.04 eV (1.5%). A search twice as hard found a site over 0.1 eV lower for 16 of 81 charges, and ended that much higher for 3. Real films have rarer and deeper sites, and other defects, than a few small cells do, and their density may differ.", "film_alone": {"atoms_in_a_cell": {"O": 63, "Y": 42}, "density_g_per_cm3": 5.19, "r²SCAN_permittivity_at_Γ_as_a_median_of_three_cells": {"static": 17.87, "optical": 3.85}, "gap_at_Γ_eV": {"r²SCAN": 4.22, "r²SCAN+rVV10": 4.15, "PBEsol": 3.64, "HSE06": 5.21, "DD-PBE0": 6.03}}, "definitions": "An energy of solution is that of moving one atom from its own crystal (fcc Ca, relaxed in each semilocal method on a dense mesh), or from the vacuum, to the lowest site found in a cell. Any electrons go to or from the middle of that method's gap. A real contact sets another Fermi level, and each eV higher adds the charge × 1 eV, so a negative energy needn't mean that the metal dissolves. A charge is the whole cell's, and needn't be the guest's oxidation state. Its images are corrected by Kumagai and Oba's scheme. Charges from 0 to +2 were tried. A learned potential relaxed over 100 starts in a cell, in its voids and its bonds, and at each charge r²SCAN relaxed the lowest few and some others. In cell 2 r²SCAN also started from low sites found there for Rh, Ni, Ag and Sr. The guest replaces no atom, so a slow reaction with the film could end lower. A charge has values only if r²SCAN leaves no loose electron, hole or spin in the film in at least half of the cells, though the film's own bonds may take up or give a pair of electrons. A level under 0 or over the gap lies in a band. Two of the film's atoms count as bonded up to 0.33 Å over their covalent radii's sum, unless both are Si, Ge, B or P and they share two or more N, O or C neighbours. A bond is listed as broken or made only if their distance also changes by over 0.5 Å, and a metal's contacts with metals, Si or Ge aren't listed.", "stablest_charge_at_mid-gap": {"r²SCAN": "+2", "r²SCAN+rVV10": "+2", "PBEsol": "+2", "HSE06": "+2", "DD-PBE0": "+2"}, "its_mean_energy_of_solution_eV": {"from_its_crystal": {"r²SCAN+rVV10": -3.1, "PBEsol": -3.1}, "from_the_free_atom": {"r²SCAN+rVV10": -5.34, "PBEsol": -5.21, "HSE06": -4.99, "DD-PBE0": -5.09}}, "methods_agree_on": {"the_sign_from_its_crystal": true, "the_sign_from_the_free_atom": true}, "by_charge": {"+2": {"mean_from_its_crystal_eV": {"r²SCAN+rVV10": -3.1, "PBEsol": -3.1}, "mean_from_the_free_atom_eV": {"r²SCAN+rVV10": -5.34, "PBEsol": -5.21, "HSE06": -4.99, "DD-PBE0": -5.09}, "r²SCAN_lowest_sites": {"cell 2": {"charge_correction_in_that_eV": 0.45, "film's_bonds_changed": {"broken": {"Y–O": 4}, "made": {"Y–O": 3}}, "neighbours_Å": "O 2.21, O 2.25, O 2.29, O 2.32, O 2.35, O 2.89", "guest's_Bader_charge_e": 1.52, "cell's_moment_μB": 0, "atoms_within_3.6_Å_of_the_guest_xyz": "O -1.53 0.63 1.47; O 1.62 -0.85 -1.32; O -0.49 1.43 -1.72; O 1.81 -0.17 1.44; O -1.48 -1.46 -1.11; O 1.29 2.49 0.72; Y 0.21 1.65 2.46; Y -2.20 0.32 -2.33; Y 0.31 -2.55 -1.98; Y 1.20 0.52 -3.01; Y 2.91 -1.82 0.26; Y 3.16 1.45 -0.06"}}}}, "charges_with_no_value": {"0": "In r²SCAN an electron lies in the film, away from the guest, in most or all of the cells.", "+1": "In r²SCAN an electron lies in the film, away from the guest, in most or all of the cells."}, "doubts": ["Some of these results are doubtful; see the notes after them."], "notes_on_the_results": {"doubts": ["At charge +2 in cell 2, the film ends 0.11 eV lower in r²SCAN once the guest is taken out again, and that gain isn't counted."]}, "run_times": ["the guest's starting places, by geometry alone: 6 s on 4 vCPUs (AMD EPYC 9755).", "relaxations with a learned potential, and not DFT, 6 runs (106 atoms): 6 to 18 s each on one shared H100.", "relaxations at each charge, in r²SCAN at the searches' cutoff, in our DFT code (106 atoms): 50 s on one H100.", "relaxations at each charge, in r²SCAN at the searches' cutoff, in our DFT code (106 atoms): 522 s on 4 vCPUs (AMD EPYC 9755).", "single points in r²SCAN, then r²SCAN+rVV10, then PBEsol, with the search for lower states, in our DFT code, 2 runs (105 to 106 atoms): 120 to 232 s each on 8 vCPUs (AMD EPYC, AMD EPYC 9755).", "single points in HSE06, then DD-PBE0, with the search for lower states, in our DFT code (105 atoms): 14 s on one H200.", "relaxations of the film with the guest taken out, in r²SCAN at the searches' cutoff, in our DFT code (105 atoms): 110 s on 4 vCPUs (AMD EPYC 9755).", "single points in r²SCAN, with the search for lower states, in our DFT code (105 atoms): 85 s on 8 vCPUs (AMD EPYC 9755).", "single points in HSE06, then DD-PBE0, with the search for lower states, in our DFT code (106 atoms): 15 s on one H100.", "the free atom in r²SCAN, in our DFT code (1 atoms): 54 s on 8 vCPUs (AMD EPYC).", "the free atom in r²SCAN+rVV10, in our DFT code (1 atoms): 56 s on 8 vCPUs (AMD EPYC).", "the free atom in PBEsol, in our DFT code (1 atoms): 7 s on 8 vCPUs (AMD EPYC).", "the free atom in HSE06, in our DFT code (1 atoms): 33 s on 8 vCPUs (AMD EPYC).", "the free atom in DD-PBE0, in our DFT code (1 atoms): 80 s on 8 vCPUs (Intel Xeon).", "the guest's own crystal, relaxed in r²SCAN, in our DFT code (1 atoms): 35 s on 8 vCPUs (AMD EPYC).", "the guest's own crystal, relaxed in r²SCAN+rVV10, in our DFT code (1 atoms): 47 s on 8 vCPUs (AMD EPYC).", "the guest's own crystal, relaxed in PBEsol, in our DFT code (1 atoms): 14 s on 8 vCPUs (AMD EPYC)."]}